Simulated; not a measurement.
{"formula": "La2AgIn3", "space_group": "P3m1", "property": "electric field gradients and quadrupole couplings", "method": {"name": "r²SCAN", "program": "dft", "known_error": "In our tests on 74 crystals, 83 quadrupole couplings of various elements lay typically 10% from the measured ones, and within 25% four times in five, though small ones can be far off."}, "notes": ["The gradients are for atoms at rest. Vzz is the tensor's principal value of largest size. A coupling is the size of eQVzz/h, for the isotope's tabulated quadrupole moment Q (Stone, IAEA, INDC(NDS)-0833, 2021). A site's number counts its element's sites in the structure's order.", "Spin–orbit coupling is left out, which can move the gradients at and beside In. In our tests it moved some heavy elements' by next to nothing, and Bi's in Bi₂Se₃ by over half."], "caution": "Some of these results are doubtful; see the notes after them.", "values": {"sites": {"La1": {"Vzz_1e21_V_per_m2": 0.03}, "La2": {"Vzz_1e21_V_per_m2": -1.07, "asymmetry": 0.0, "isotope": "139La", "quadrupole_coupling_size_MHz": 5.35, "highest_NQR_line_MHz": 1.15}, "Ag": {"Vzz_1e21_V_per_m2": 6.99, "asymmetry": 0.0}, "In1": {"Vzz_1e21_V_per_m2": -1.23, "asymmetry": 0.0, "Vzz_axis": "along c (towards a neighbouring Ag)", "isotope": "115In", "quadrupole_coupling_size_MHz": 22.9, "highest_NQR_line_MHz": 3.82}, "In2": {"Vzz_1e21_V_per_m2": 18.7, "asymmetry": 0.0, "Vzz_axis": "along c", "isotope": "115In", "quadrupole_coupling_size_MHz": 349, "highest_NQR_line_MHz": 58.1}, "In3": {"Vzz_1e21_V_per_m2": 3.93, "asymmetry": 0.0, "Vzz_axis": "along c", "isotope": "115In", "quadrupole_coupling_size_MHz": 73.3, "highest_NQR_line_MHz": 12.2}}}, "structure": {"cell": {"a": 4.916, "c": 7.986}, "sites": [["La", "1a", 0, 0, 0], ["La", "1a", 0, 0, 0.4683], ["Ag", "1b", "1/3", "2/3", 0.1972], ["In", "1b", "1/3", "2/3", 0.7862], ["In", "1c", "2/3", "1/3", 0.2569], ["In", "1c", "2/3", "1/3", 0.6806]], "relaxed_in": "r²SCAN", "starting_structure": "a calculated one, made by putting other elements into a structure from the Materials Project or the Crystallography Open Database and relaxing it with the learned potential PET-OMat"}, "ground_state": {"method": "r²SCAN", "program": "dft", "energy_above_hull_meV_per_atom": 0, "magnetic_order": "none"}, "notes_on_the_results": {"notes": ["By Löwdin's projections, In1's p orbital along the axis of Vzz holds 0.84 electrons, and the two across it 0.74 each on average; In2's p orbital along the axis of Vzz holds 0.64 electrons, and the two across it 0.94 each on average; In3's p orbital along the axis of Vzz holds 0.71 electrons, and the two across it 0.75 each on average. These counts move charge from anions to cations, so they compare only between sites with like neighbours, and to about 0.03 electron. In our tests such counts followed large changes of a gradient, but not always those of about 10%.", "At La1, La2 and Ag, a coarser mesh of k-points may change the gradient by up to a quarter, or by 0.04 × 10²¹ V/m² where it is small.", "At La1 the asymmetry comes out as 0.00, and 139La's coupling and highest NQR line as 0.149 and 0.032 MHz. Only Vzz is given as a value, and it shows only that the gradient is near zero, since in a metal so small a one may be mostly the k-mesh's noise."]}, "run_times": {"this_property": ["r²SCAN single point with electric field gradients (6 atoms, 3,087 k-points): 25 s on 16 vCPUs (AMD EPYC).", "r²SCAN single point with electric field gradients (6 atoms, 1,352 k-points): 38 s on 4 vCPUs (AMD EPYC).", "r²SCAN single point (6 atoms, 700 k-points): 30 s on 4 vCPUs (AMD EPYC).", "Together these used 11 vCPU-minutes."]}}